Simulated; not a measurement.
{"subject": "Segregation of Sc in place of Al to the coincidence interface of Al3Sc(111) with N-terminated wurtzite AlN(000-1)", "series": ["Guests in place of Al at the coincidence interface of Al3Sc(111) with N-terminated wurtzite AlN(000-1), in which the guest changes", "Sc in place of Al at the interfaces of Al3Sc (L12), in which the other material or the faces that meet changes"], "method": "Plane-wave PAW r²SCAN, at a cutoff of 510 eV, with no spin–orbit coupling, zero-point energy or entropy. The periodic cell has 212 sites and one guest for every 1.16 nm² of the interface, 11.6 Å from its images. Its size is fixed, and its second interface, whose atoms are held, is 16.5 Å away across the Al3Sc. The learned potential PET-MAD proposed forms at the interface from 85 starts. r²SCAN relaxed 7 of those forms, mostly the likeliest to be lowest. The perfect crystal, in a cell of 108 sites, was searched likewise. A guest beside a vacancy wasn't tried, and a large one may lie lower there. Nor was it tried on the sites of the AlN or inside that, where it may lie lower. Relaxations ran to 0.015 eV/Å, looser than the program's default, on 4 k-points with a Gaussian smearing of 0.25 eV. Each energy is a single point on 20 k-points, at a smearing of 0.15 eV, with a search for lower electronic states, extrapolated to no smearing. In those the program solves a few k-points and interpolates to the rest, which isn't its default, and the search's trials take a coarser mesh. The other cells' meshes are about as dense. The other methods are such single points on r²SCAN's lowest structures, scaled to their own volume of Al3Sc: PBEsol (480 eV, lengths × 0.9961) and RPBE (480 eV, lengths × 1.0128). Neighbours are an element's atoms up to 1.25 times as far as its nearest. A segregation energy is a form's energy less that of the guest's lowest form in the perfect crystal, so a negative one means that the interface binds it. Whether the guest would dissolve or precipitate isn't tested.", "known_errors": "In our tests on 6 cases at interfaces, twice the area moved the lowest segregation energy by 0.04 eV on average (8% of the mean size, and at most 0.11 eV), and the change in the work of separation by 0.07 eV on average (8% of the mean size, and at most 0.18 eV). Harder searches on other potentials found a form over 0.05 eV lower, in the bulk or at the interface, in none of 20 random cases, and on the faces in 4 of 20. None of those tests had a compound wire or SiO2. ", "lab_check": "Too few measurements could be compared to pass or fail our segregation energies at interfaces. Against the only one, a loosely measured enthalpy at Al's interface with Al₂O₃, r²SCAN bound the guest too weakly, by 57% of the measured size.", "clean_interface": {"method": "r²SCAN", "surface_cells_of_wire_and_partner": [4, 13], "angle_between_their_shortest_lattice_vectors_deg": 13.9, "wire_strain_percent": 0, "partner_principal_strains_percent": [3.2, 3.2], "wire_thickness_A": 16.5, "partner_thickness_A": 10.2, "wire_atoms_in_a_full_layer": 16, "wire_atoms_added_at_the_interface": 12, "wires_outer_layers": [{"atoms": 13, "spacing_from_the_partners_first_layer_A": 1.99}], "pairs_across_the_interface": {"Al-Al": {"shortest_A": 2.93}, "Al-N": {"shortest_A": 1.93, "within_2.3_A": {"pairs_per_nm2": 7.8, "mean_A": 1.95}}, "Sc-Al": {"shortest_A": 3.04, "within_3.49_A": {"pairs_per_nm2": 10.4, "mean_A": 3.22}}, "Sc-N": {"shortest_A": 2.09, "within_2.89_A": {"pairs_per_nm2": 3.5, "mean_A": 2.11}}}, "work_of_separation_J_m2": 3.52, "parted_face": "The faces keep the interface's own arrangement or number of atoms, so they aren't both perfect.", "work_of_adhesion_against_a_perfect_face_J_m2": 3.15, "work_of_parting_one_layer_within_the_wire_J_m2": 1.97, "found_by": "learned potentials' searches over translations and the number of the wire's formula units, with the lowest forms relaxed in r²SCAN. The orientation and termination were chosen, and the interface was kept sharp.", "antisites": "Unlike atoms of the wire have changed places beside the clean interface, so some may lie on the other element's sites. Sites here are named by their atoms in the clean cell. So a guest or vacancy in such an atom's place is really on the other sublattice, and its binding includes that antisite's removal, while the other element in its place restores the crystal's order."}, "in_the_perfect_crystal": [{"form": "in place of Al", "r²SCAN": {"site_without_the_guest": {"neighbours": "4 Sc at a mean 2.89 Å and 8 Al at a mean 2.89 Å", "Voronoi_volume_A3": 17.1}, "guest_to_neighbours_A": {"Al": [2.9, 2.9, 2.9, 2.9, 2.91, 2.91, 2.91, 2.91], "Sc": [2.97, 2.97, 2.97, 2.97]}, "guest_Voronoi_volume_A3": 17.7, "largest_move_of_the_host_A": 0.08, "guest_Bader_charge_e": 1.22}}], "at_the_interface": [{"form": "in place of Al, 1.0 Å from the plane", "such_places_per_nm2": 0.86, "r²SCAN": {"site_without_the_guest": {"neighbours": "1 N at a mean 1.96 Å and 8 Al at a mean 3.03 Å", "Voronoi_volume_A3": 18.8}, "guest_to_neighbours_A": {"N": [2.11], "Al": [2.76, 2.9, 3.01, 3.03, 3.04, 3.07, 3.26, 3.33]}, "guest_Voronoi_volume_A3": 19.9, "largest_move_of_the_host_A": 0.19, "guest_Bader_charge_e": 1.35, "segregation_energy_eV": -1.59}}, {"form": "in place of Al, 1.0 Å from the plane", "such_places_per_nm2": 0.86, "r²SCAN": {"site_without_the_guest": {"neighbours": "1 N at a mean 1.96 Å and 8 Al at a mean 3.03 Å", "Voronoi_volume_A3": 18.8}, "guest_to_neighbours_A": {"N": [2.11], "Al": [2.75, 2.9, 3.02, 3.03, 3.04, 3.08, 3.28, 3.33]}, "guest_Voronoi_volume_A3": 19.9, "largest_move_of_the_host_A": 0.19, "guest_Bader_charge_e": 1.34, "segregation_energy_eV": -1.58}}, {"form": "in place of Al, 1.0 Å from the plane (the roomiest site)", "such_places_per_nm2": 0.86, "r²SCAN": {"site_without_the_guest": {"neighbours": "1 N at a mean 1.95 Å and 8 Al at a mean 3.03 Å", "Voronoi_volume_A3": 18.8}, "guest_to_neighbours_A": {"N": [2.1], "Al": [2.75, 2.89, 3.01, 3.03, 3.04, 3.08, 3.27, 3.34]}, "guest_Voronoi_volume_A3": 19.9, "largest_move_of_the_host_A": 0.17, "guest_Bader_charge_e": 1.35, "segregation_energy_eV": -1.58}}, {"form": "in place of Al, 0.9 Å from the plane", "such_places_per_nm2": 0.86, "r²SCAN": {"site_without_the_guest": {"neighbours": "1 N at a mean 1.93 Å", "Voronoi_volume_A3": 17.5}, "guest_to_neighbours_A": {"N": [2.06], "Al": [2.81, 2.94, 3.05, 3.06, 3.08, 3.09, 3.11, 3.11, 3.14, 3.32]}, "guest_Voronoi_volume_A3": 18.7, "largest_move_of_the_host_A": 0.21, "guest_Bader_charge_e": 1.4, "segregation_energy_eV": -1.19}}, {"form": "in place of Al, 0.9 Å from the plane", "such_places_per_nm2": 0.86, "r²SCAN": {"site_without_the_guest": {"neighbours": "1 N at a mean 1.93 Å", "Voronoi_volume_A3": 17.5}, "guest_to_neighbours_A": {"N": [2.06], "Al": [2.81, 2.95, 3.06, 3.06, 3.08, 3.08, 3.11, 3.12, 3.13, 3.28]}, "guest_Voronoi_volume_A3": 18.6, "largest_move_of_the_host_A": 0.2, "guest_Bader_charge_e": 1.4, "segregation_energy_eV": -1.19}}, {"form": "in place of Al, 0.9 Å from the plane", "such_places_per_nm2": 0.86, "r²SCAN": {"site_without_the_guest": {"neighbours": "1 N at a mean 1.93 Å", "Voronoi_volume_A3": 17.5}, "guest_to_neighbours_A": {"N": [2.06], "Al": [2.81, 2.95, 3.05, 3.06, 3.08, 3.09, 3.1, 3.12, 3.14, 3.29]}, "guest_Voronoi_volume_A3": 18.6, "largest_move_of_the_host_A": 0.21, "guest_Bader_charge_e": 1.4, "segregation_energy_eV": -1.19}}, {"form": "in place of Al, 3.3 Å from the plane (the tightest site)", "such_places_per_nm2": 0.86, "r²SCAN": {"site_without_the_guest": {"neighbours": "8 Al at a mean 2.92 Å and 4 Sc at a mean 2.89 Å", "Voronoi_volume_A3": 17.3}, "guest_to_neighbours_A": {"Al": [2.75, 2.89, 2.9, 2.93, 2.95, 3.03, 3.05, 3.06], "Sc": [2.93, 2.94, 3.02, 3.05]}, "guest_Voronoi_volume_A3": 18.2, "largest_move_of_the_host_A": 0.31, "guest_Bader_charge_e": 1.2, "segregation_energy_eV": -0.46}}], "lowest_form": {"segregation_energy_eV": {"r²SCAN": -1.59, "PBEsol": -1.44, "RPBE": -1.37}, "agreement": "The methods agree on the sign. In r²SCAN, PBEsol and RPBE the interface binds the guest. They span 0.22 eV, or 14% of the largest."}, "cohesion": {"method": "The cell is parted between its two materials by 13 Å of vacuum, with a dipole correction, and relaxed. The change in the work of separation is the guest's energy on the faces less that in its lowest form at the interface (Rice and Wang's measure), so a positive one strengthens it and a negative one embrittles it. This is ideal brittle parting, with no plasticity, and it matters only as far as the guest gathers there. r²SCAN relaxed 9 of the potential's forms on the faces. The two materials stay joined at the cell's second interface.", "lab_check": "This sort missed its lab check, of the sign of a guest's effect on adhesion. With the guest in the lowest form that counted on either face, r²SCAN (in some cases r²SCAN+rVV10) had the right sign in 12 of 13 cases where it lowers a measured adhesion, and in 6 of 11 where it raises one (3 of 11 before we found values on oxides' faces unsound, and stopped counting them). With the guest kept on the wire's face those were 9 of 13 and 9 of 11. Most of the measurements are loose, and a bare face can be far more reactive than a real one.", "doubts": ["Some of these results are doubtful; see the notes after them."], "with_the_guest_on_the_face_of_the_wire": {"form": "0.2 Å beneath the outermost plane of the face of Al3Sc, with one Al site left empty 3.6 Å away", "r²SCAN": {"site_without_the_guest": {"neighbours": "3 Al at a mean 2.67 Å and 4 Sc at a mean 3.40 Å"}, "guest_off_that_site_A": 3.6, "guest_to_neighbours_A": {"Al": [2.81, 2.83, 2.84, 2.89, 2.91, 2.91]}, "largest_move_of_the_host_A": 0.21, "guest_Bader_charge_e": 1.27, "change_in_work_function_eV": -0.29, "segregation_energy_eV": -1.87}, "change_in_work_of_separation_eV_per_guest": {"r²SCAN": -0.29, "PBEsol": -0.35, "RPBE": -0.27}}, "with_the_guest_on_the_face_of_the_other_material": {"form": "1.4 Å beyond the outermost plane of the face of AlN, with one Al site left empty on the other face", "r²SCAN": {"site_without_the_guest": {"neighbours": "5 Al at a mean 2.88 Å and 3 Sc at a mean 2.96 Å"}, "guest_to_neighbours_A": {"N": [2.04, 2.05, 2.06], "Al": [2.66, 2.66, 2.66]}, "largest_move_of_the_host_A": 0.41, "guest_Bader_charge_e": 1.81, "change_in_work_function_eV": -1.17}}, "notes_on_the_results": {"doubts": ["In r²SCAN, PBEsol and RPBE, on the faces, the cell without the guest is magnetic, and the guest can change its moments.", "The clean Al3Sc parts more easily within itself, so this isn't where the joint would break, and its own atoms may also gain by staying on the other face.", "So its faces are metastable, and the value of a guest that disturbs them is unsure by up to about 0.4 eV."]}}, "structure": {"about": "The lowest form at the interface, relaxed in r²SCAN, in Å, from the guest outwards. The interface is normal to z.", "cell": [[11.558, 0.0, 0.0], [-5.779, 10.01, 0.0], [0.436, -1.821, 26.687]], "atoms": "Sc 0.00 0.00 0.00; N 0.32 0.16 2.08; Al 1.50 0.32 -2.29; Al -1.85 0.49 -2.18; Al -0.11 -2.00 -2.25; Al -3.01 -0.37 0.18; Al -1.00 -1.13 2.64; Al -1.94 2.38 0.16; Al -0.08 1.97 2.60; Al 2.12 -0.36 2.54; Sc 2.65 -2.15 -0.29; Sc -0.49 -3.41 0.06; Sc 3.28 1.12 0.03; N -2.76 -0.59 2.11; Sc -0.24 2.82 -2.20; N -0.51 -2.92 2.11; Al 1.29 3.48 0.17; N -1.85 2.49 2.11; N 2.60 -2.13 1.90; N 1.25 3.26 2.12; N 3.46 0.96 2.11; Al -3.19 1.22 2.62; Sc -3.21 -2.10 -2.13; Al 1.30 -3.41 2.56; Al 2.69 2.86 -2.21; Sc -0.27 -0.38 -4.58; N -0.98 -1.10 4.56; Al 4.14 0.25 -2.41; Al -3.20 2.93 -2.20; Al 3.02 2.75 2.64; N -0.07 1.97 4.51; N 2.15 -0.35 4.46; Al 0.39 0.18 5.02; Al 1.13 -4.41 -2.26; Al -4.62 0.42 -2.20; Al -3.43 -3.85 0.18; Al 1.22 2.04 -4.59; Al -4.88 1.74 0.18; Al -4.08 -1.87 2.63; Al -1.86 -4.20 2.64; Al -1.72 2.08 -4.57; Al -1.72 -4.54 -2.22; Al 2.66 -0.47 -4.63; Al -2.28 4.30 2.59; Al 1.22 -2.88 -4.57; Al -3.15 -0.44 -4.55; N -3.62 -3.66 2.13; Al -1.70 -2.91 -4.57; N -4.97 1.75 2.12; N -3.18 1.21 4.55; Al 4.36 -2.61 2.55; N 1.29 -3.41 4.47; Al -2.75 -0.58 5.09; Al -0.50 -2.92 5.02; Al 5.73 -1.08 0.11; Al 5.24 0.46 2.59; Al -1.83 2.51 5.03; Al -3.79 4.64 0.06; Al 2.60 -2.12 5.04; N 3.04 2.75 4.54; Al 1.26 3.26 5.05; Al 3.47 0.94 5.02; Al 5.34 -2.27 -2.24; N 5.73 -1.34 2.06; N -4.07 -1.86 4.55; N -1.85 -4.19 4.53; Al 3.92 -4.54 -2.38; Al -0.29 4.57 -4.61; Al 4.09 2.06 -4.62; N -4.07 4.79 2.00; N -2.30 4.30 4.50; Sc 5.14 -4.30 0.04; N 4.36 -2.62 4.47; Al 4.03 -2.93 -4.62; Al -4.61 2.07 -4.57; N 4.84 -4.42 2.10; N 5.26 0.45 4.50; N 0.42 0.18 6.93; Sc 2.62 4.57 -4.56; Al -5.42 3.54 2.60; Sc -6.03 2.99 -2.19; Al -0.26 1.24 -6.96; Al 1.17 -1.26 -6.96; Al -3.64 -3.68 5.05; Sc -3.20 4.56 -4.64; Al -1.71 -1.27 -6.95; Sc 5.57 -0.46 -4.65; Al -4.98 1.75 5.03; Al 1.71 -5.20 5.05; N -0.50 -2.92 6.92; Al -0.85 -1.13 7.43; Sc 2.62 1.24 -7.00; N -1.82 2.52 6.93; N -2.73 -0.58 7.08; Al 5.69 -1.34 5.03; N 2.60 -2.12 6.95; Sc -3.16 1.24 -6.93; Al -0.05 1.97 7.49; N 1.26 3.26 6.95; N 3.49 0.95 6.94; Al 2.19 -0.32 7.52; N -5.40 3.55 4.50; Sc -0.27 -3.76 -6.96; Al 1.18 3.74 -6.96; Al -1.71 3.74 -6.97; Al 4.08 -1.26 -6.99; Al -3.20 1.33 7.43; Al 4.81 -4.42 5.02; Al 1.28 -3.41 7.49; Al 2.62 -3.77 -6.98; Al -7.45 3.91 0.16; Al -4.59 -1.28 -6.98; N -7.19 4.03 2.11; Al -3.15 -3.77 -6.95; Al 3.04 2.75 7.48; Al 6.87 -4.66 -2.22; Al 6.60 -4.95 2.63; N -3.65 -3.69 6.95; N -4.98 1.77 6.93; Al -4.15 -1.93 7.43; Al -1.86 -4.18 7.49; Al 6.94 -2.96 -4.57; N 1.71 -5.20 6.95; Al -6.05 4.60 -4.58; Al -2.28 4.31 7.49; N 5.68 -1.34 6.93; Al 4.37 -2.63 7.49; Al -4.62 3.74 -6.97; Al 5.27 0.47 7.48; Al -6.05 1.24 -6.97; N 6.59 -4.95 4.53; Al 1.17 0.41 -9.34; N -0.92 -1.11 9.33; Al -1.71 0.40 -9.31; N 4.82 -4.42 6.94; Al -0.27 -2.10 -9.33; N -0.04 1.94 9.39; Al -7.18 4.03 5.06; Sc 5.52 -3.77 -6.99; Al -2.73 -0.58 9.27; N 2.21 -0.32 9.45; Sc -0.27 2.91 -9.34; Sc 2.61 -2.10 -9.34; Al -5.42 3.56 7.52; N -3.17 1.26 9.34; Al 0.40 0.16 10.01; N 1.27 -3.40 9.39; Sc -3.15 -2.11 -9.34; Al 2.61 2.91 -9.33; Al 4.06 0.39 -9.34; N 3.05 2.76 9.37; Al -3.17 2.90 -9.32; N -4.10 -1.87 9.33; Al -4.60 0.39 -9.32; Al -0.54 -2.91 9.99; N -1.89 -4.16 9.38; Al -1.80 2.49 9.99; Al 2.61 -2.14 9.99; Al 1.29 3.21 9.99; N -2.28 4.29 9.39; Al 3.54 1.01 9.99; N 4.39 -2.62 9.39; N -7.18 4.04 6.96; Al 1.18 5.41 -9.33; Al -7.50 3.75 -6.96; Al -1.73 5.41 -9.34; Al 5.51 -2.11 -9.35; Al 6.58 -4.97 7.51; Al -3.65 -3.65 10.00; N -6.26 0.49 9.38; Al -4.94 1.76 10.01; Al 1.74 -5.18 9.99; N -5.42 3.57 9.45; Sc -6.06 2.90 -9.34; Al 5.71 -1.30 9.98; Sc -0.25 -0.41 -11.68; Al -4.62 5.41 -9.34; Al 4.81 -4.41 9.98; Al 1.15 2.09 -11.72; Al -1.73 2.09 -11.68; Al 2.61 -0.45 -11.72; Al -3.15 -0.45 -11.68; Al 1.17 -2.93 -11.72; Al -1.71 -2.93 -11.73; N 6.58 -4.98 9.45; Al 4.05 2.05 -11.74; Al -0.29 4.58 -11.73; Al 0.11 -0.56 12.63; Al -4.63 2.05 -11.68; Al 4.04 -2.94 -11.72; Sc 2.61 4.57 -11.68; Al 1.58 1.96 12.57; Al -1.34 1.93 12.60; Sc 5.51 -0.47 -11.68; Sc -3.20 4.58 -11.68; Al -7.24 4.06 9.99; Sc 2.98 -0.59 12.63; Al 1.59 -3.08 12.53; Sc -2.74 -0.60 12.72; Al -1.25 -3.07 12.60; Al -7.50 5.40 -9.33; Al -4.20 1.86 12.63; Al -4.14 -3.09 12.63; Al 4.49 -3.10 12.53; Al -5.64 -0.65 12.60; Sc 0.18 -5.64 12.63; Al 6.97 -2.94 -11.72; Al -6.07 4.55 -11.71; Al -2.69 -5.61 12.56; Al 3.03 -5.61 12.53; Al -7.11 1.87 12.57; Sc 5.95 -5.55 12.63"}, "run_times": ["relaxations with the learned potential PET-MAD, which propose the guest's sites, 3 runs (108 to 212 atoms): 122 to 612 s each on 16 vCPUs (AMD EPYC, Intel Xeon).", "r²SCAN relaxation, 11 runs (108 to 212 atoms): 79 to 944 s each on 8 vCPUs (AMD EPYC, Intel Xeon).", "r²SCAN single point, with a search for lower electronic states, in the DFT code, 2 runs (108 atoms): 355 to 946 s each on 8 vCPUs (AMD EPYC).", "PBEsol stresses of the perfect crystal, for its lattice, in the DFT code (4 atoms): 5 s on 16 vCPUs (AMD EPYC).", "PBEsol single point, with a search for lower electronic states, in the DFT code, 2 runs (108 atoms): 137 to 152 s each on 8 vCPUs (AMD EPYC).", "RPBE stresses of the perfect crystal, for its lattice, in the DFT code (4 atoms): 5 s on 16 vCPUs (AMD EPYC).", "RPBE single point, with a search for lower electronic states, in the DFT code, 2 runs (108 atoms): 166 to 293 s each on 8 vCPUs (AMD EPYC).", "r²SCAN single point, with a search for lower electronic states, in the DFT code, 5 runs (212 atoms): 36 to 127 s each on one H100.", "r²SCAN single point, with a search for lower electronic states, in the DFT code, 7 runs (212 atoms): 556 to 1,474 s each on 16 vCPUs (AMD EPYC, Intel Xeon, Intel Xeon 6975P-C, Intel Xeon Platinum 8488C).", "PBEsol single point, with a search for lower electronic states, in the DFT code (212 atoms): 676 s on 16 vCPUs (AMD EPYC 9755).", "PBEsol single point, with a search for lower electronic states, in the DFT code, 4 runs (212 atoms): 25 to 84 s each on one H100.", "RPBE single point, with a search for lower electronic states, in the DFT code (212 atoms): 423 s on 16 vCPUs (AMD EPYC).", "RPBE single point, with a search for lower electronic states, in the DFT code, 4 runs (212 atoms): 24 to 97 s each on one H100.", "r²SCAN relaxation, 7 runs (212 atoms): 26 to 59 s each on one H100.", "r²SCAN relaxation, 6 runs (212 atoms): 1,361 to 2,152 s each on 16 vCPUs (AMD EPYC, Intel Xeon)."]}